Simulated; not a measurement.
{"formula": "InGaN2", "space_group": "I-42d", "property": "point defect", "of": {"defect": "O on N's site"}, "method": {"name": "r²SCAN supercell at one k-point, searched from several starting structures in PBEsol, corrected for its size, and set against HSE06's band edges", "program": "VASP 6.6.1, with our DFT code for the band edges and the permittivity, and pydefect 0.10.1 for the correction", "known_error": "Twenty donors' levels were 0.15 eV from measured ones on average, but the seven deeper than 0.1 eV were 0.4 off and the worst 1.4; formation energies were 0.5 eV off for Schottky and Frenkel pairs, nearly all in halides, and a like calculation of neutral oxygen vacancies was 0.8 eV off."}, "notes": ["Charges from +1 to −1 were calculated, in a supercell of 64 atoms whose images lie 9.5 Å apart. There, at one mean-value k-point, away from Γ, VASP relaxed ten defect structures with PBEsol, and then, with r²SCAN, the best at each charge that the defect held. A relaxation stops, often at its first step in the second functional, once it is predicted to gain under 4 meV more in the first or 8 meV in the second, and that gain is counted. One that runs out of steps may have up to 50 meV left. The size correction (after Kumagai and Oba) uses a static permittivity of 12.0 to 12.3 by axis.", "Only the nearest neighbours are listed, so longer bonds may be left out."], "caution": "Some of these results are doubtful; see the notes after them.", "structure": {"cell": {"a": 4.771, "c": 9.364}, "sites": [["In", "4a", 0, 0, 0], ["Ga", "4b", 0, 0, 0.5], ["N", "8d", 0.2863, 0.25, 0.125]], "relaxed_in": "r²SCAN", "starting_structure": "a calculated one from the Alexandria database"}, "values": {"host_band_gap_eV": 1.5, "stable_charges": [1, 0], "transition_levels": [{"charges": "+1/0", "above_valence_band_eV": 1.49, "below_conduction_band_eV": 0.01, "kind": "shallow donor"}], "formation_energy_with_fermi_level_at_valence_band_top_eV": {"+1": -1.33, "0": 0.16}, "formation_energy_with_fermi_level_in_mid_gap_eV": -0.58, "growth_for_these_energies": {"chemical_potentials_from_elements_at_0_K_eV": {"O": -3.09, "N": -0.2}, "in_equilibrium_with": ["the phases into which the crystal would decompose, in its place", "elemental In", "solid InN from the Materials Project", "solid InO from Alexandria"]}}, "ground_state": {"method": "r²SCAN", "program": "our DFT code", "energy_above_hull_meV_per_atom": 33, "magnetic_order": "none"}, "notes_on_the_results": {"notes": ["Aligned by the mean electrostatic potential, HSE06's valence-band top lies 0.52 eV below r²SCAN's, and its conduction-band bottom 0.20 eV above r²SCAN's, whose gap is 0.78 eV with the supercell's settings. Unless it is said below, a deep level stays put while those edges move, so its depth changes by that edge's shift.", "The level (+1/0) is shallow: no deeper state of its electron was found by a search that began in PBEsol, and a hydrogen-like model with a calculated band mass of 0.11 free-electron masses binds it by roughly 0.01 eV.", "At a charge of +1, it has 2 Ga at 2.02 Å and 2 In at 2.22 Å, where N had 2 Ga at 1.96 Å and 2 In at 2.16 Å.", "By these energies the crystal can't form from N₂ at 1000 K and 1 bar (−1.03 eV for N), so, of the growths that its competing phases allow, the one that needs the least of that gas is taken, whether or not it is the best. These energies put the crystal 33 meV per atom above its competing phases of other formulas, so it is taken as level with them, which narrows the chemical potentials' range or fixes them.", "At a charge of −1 the extra electrons spread widely from each of the search's usual starting structures that settled in PBEsol, whose conduction band lies too low. So four distorted starting structures were relaxed again at a k-point where that band lies 1.04 eV higher. None gave a settled structure with those electrons localised in the gap. A DX centre isn't ruled out.", "With the Fermi level less than 1.33 eV above the valence-band top its energy is below zero, so it would form until it had pushed the Fermi level back.", "The remaining notes are on the crystal's structure and ground state.", "At its size, the gap in r²SCAN is typically 20 to 40% too narrow, by our tests, and can be under half the real one."]}, "run_times": {"this_property": ["Our DFT code, r²SCAN single point (8 atoms, 5×5×5 k-mesh): 7 s on 4 vCPUs (AMD EPYC).", "Our DFT code, HSE06 single point (8 atoms, 147 k-points): 8.5 min on 16 vCPUs (AMD EPYC).", "Our DFT code, r²SCAN single point with band energies (8 atoms, 6×6×6 k-mesh, bands at 4 k-points): 8 s on 4 vCPUs (AMD EPYC).", "Our DFT code, r²SCAN DFPT Γ-point phonons, permittivity and Born charges with their ground state (8 atoms, 400 k-points, further k-points of its own for the field's response): 30 s on 16 vCPUs (AMD EPYC).", "pydefect, finite-size charge corrections, 9 runs: 2 to 3 s each on 4 vCPUs (AMD EPYC), summing to 20 s.", "Its runs, timed or not, include those on the perfect crystal, and any on an element, but not those behind its hull of competing phases."]}}